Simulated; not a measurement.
{"formula": "YCo5", "space_group": "P6/mmm", "property": "magnetic ground state among collinear orders", "method": {"name": "r²SCAN", "program": "dft", "known_error": "On metals of V to Ni other than oxides and halides in our tests, it told rightly whether a magnet has a net moment or is an antiferromagnet in 82 of 96, made strong magnets' net moments 14% too large on average, and gave moments to 13 of 22 that have no magnetic order. Its competing phases and elements may have used any of our builds. Put on one zero, their energies agreed within 0.13 meV per atom in nine of ten, but about one magnetic run in fifty ended in another state."}, "notes": ["The moments are spins alone, and a site's is that within a sphere whose radius is about 0.4 of its atom's shortest bond.", "A label such as Co1 counts that element's sites, in the structure's order.", "Moments that are too large can reverse the polarisation's sign, as they do in iron.", "r²SCAN puts the magnetic metals Cr, Fe and Co too low in energy beside many of their compounds, so one that has been made can seem unstable, most of all where that element is among its competing phases.", "In our tests r²SCAN made most magnetic metals' net moments too large, a few by over half. A weak moment can be several times too large, and even a large one may not be real."], "caution": "Some of these results are doubtful; see the notes after them.", "values": {"magnetic_order": "ferromagnetic", "kind_of_order_is_decided_in_this_method": true, "net_moment_μB_per_formula_unit": 8.01, "magnetisation_T": 1.12, "site_moments_μB": {"Y": -0.23, "Co1": 1.85, "Co2": [1.89, 1.84]}, "spin_polarisation_at_fermi_level_percent": -65, "list_of_orders": [{"order": "parallel spins", "energy_meV_per_magnetic_atom": 0}, {"order": "spins opposed in none of the Co1–Co2 pairs at 2.41 Å, half at 2.43 Å and none of the Co1–Co1 pairs at 2.85 Å", "energy_meV_per_magnetic_atom": 108}, {"order": "spins opposed in half of the Co1–Co2 pairs at 2.41 Å, none at 2.43 Å and none of the Co1–Co1 pairs at 2.85 Å", "energy_meV_per_magnetic_atom": 156}, {"order": "spins opposed in all of the Co1–Co2 pairs at 2.41 Å, none at 2.43 Å and none of the Co1–Co1 pairs at 2.85 Å (1.0 to 1.8 μB on Co)", "energy_meV_per_magnetic_atom": 310}]}, "measured": ["The measured magnetic order is ferromagnetic, at 4 K, by SQUID magnetometry, on a single crystal (Patrick et al., arXiv:1708.00288, 2017).", "The measured net moment is 8.41 μB per formula unit, at 4 K, by SQUID magnetometry, on a single crystal (Patrick et al., arXiv:1708.00288, 2017).", "The measured ordered moment of its Co atoms is 1.77 μB, the larger of two sites' moments, by polarised neutron diffraction (quoted by Moze et al., Physical Review B, 1996).", "A real order can be non-collinear, or repeat over a longer distance than any of the few arrangements that are calculated.", "A measured moment includes the orbital part, which a calculation without spin–orbit coupling leaves out.", "An ordered moment that is measured by neutrons includes the orbital part, and in an antiferromagnet is lowered by zero-point fluctuations of the spins, while a calculated one is the spin within a sphere.", "Measured: saturation magnetisation 1.06 T (CaCu5 type, 298 K).", "Measured: saturation magnetisation 1.061 T.", "Measured: saturation magnetisation 1.06 T (hexagonal).", "Measured: saturation moment per atom 1.402 μB (CaCu5 type hexagonal, single crystal, 4 K, SQUID magnetometry).", "Measured: saturation moment per atom 1.388 μB.", "Measured: saturation moment per atom 1.367 μB."], "structure": {"cell": {"a": 4.98, "c": 3.875}, "sites": [["Y", "1a", 0, 0, 0], ["Co", "2c", "1/3", "2/3", 0], ["Co", "3g", 0.5, 0, 0.5]], "relaxed_in": "r²SCAN", "starting_structure": "a measured one from the Crystallography Open Database"}, "ground_state": {"method": "r²SCAN", "program": "dft", "energy_above_hull_meV_per_atom": 14}, "notes_on_the_results": {"notes": ["By their coarse meshes of k-points, the list's energies can be several meV off.", "The polarisation is averaged over about 0.1 eV, and is negative since it favours the minority spin.", "This is the lowest state found from 19 collinear starts. The list's distances and energies, per Co, are from rougher runs with fewer k-points, on the structure relaxed from parallel spins. With the two compared states relaxed and with the full k-points, the best other state lies 85 meV per Co higher. The list leaves out further states, from +176 up.", "In its magnetic order, a distortion strains the crystal by up to 1.7% and shifts atoms by up to 0.05 Å, which is averaged out in the structure that is given.", "The search for the ground state has two passes, and its times and messages cover both. That descent is used where it ends clearly lower. The competing phases had no such descent, so a magnetic one may have a lower state too, which would raise the crystal against it. Other runs, those with parallel spins too, may have ended in higher fillings of the orbitals with no warning, so the differences between the magnetic orders can be off either way.", "The filling of the orbitals can lower the symmetry, and so split sites and k-points that would be equivalent. The space group, polarity and names of k-points here are those of the structure with any slight distortion averaged out. To within 0.01 Å, the relaxed atoms themselves have the space group Cmmm."]}}